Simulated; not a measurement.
{"formula": "V5WMn4", "space_group": "P4/mmm", "property": "plasma frequency and Fermi velocity", "method": {"name": "r²SCAN", "program": "The DFT code and BoltzTraP2 26.3.1", "known_error": "In our tests on 28 metals, its plasma frequencies missed the measured ones by 13% in the median and were mostly too high, most of all in the magnets Fe and FeSn, at 1.7 and 2.6 times the measured."}, "notes": ["BoltzTraP2 interpolated the bands from 544 irreducible k-points. The sums over the Fermi surface are at 300 K, without spin–orbit coupling. The plasma frequency is Drude's, unscreened. All electrons are taken to have one mean free path λ, which isn't calculated. Correlations that make electrons heavier are left out.", "These are the figures of the magnetic order that is given, and can change much with that order.", "The remaining notes are on the crystal's structure and ground state.", "r²SCAN can give a metal moments that are too large, or that the real one lacks, and can choose the wrong order.", "r²SCAN's large moments on V made several metals' volumes over 5% too large in our tests."], "values": {"plasma_frequency_eV": 3.27, "rms_fermi_velocity_1e5_m_per_s": 3.42, "resistivity_times_mean_free_path_1e-16_ohm_m2": 19.1, "lowest_plasma_frequency_eV": 0.91, "highest_plasma_frequency_eV": 3.96, "resistivity_times_mean_free_path_along_best_axis_1e-16_ohm_m2": 13.2, "resistivity_times_mean_free_path_along_worst_axis_1e-16_ohm_m2": 159}, "structure": {"cell": {"a": 3.005, "c": 14.943}, "sites": [["V", "1a", 0, 0, 0], ["V", "2g", 0, 0, 0.1985], ["V", "2g", 0, 0, 0.3967], ["W", "1d", 0.5, 0.5, 0.5], ["Mn", "2h", 0.5, 0.5, 0.0988], ["Mn", "2h", 0.5, 0.5, 0.2953]], "relaxed_in": "r²SCAN", "starting_structure": "a calculated one from the Alexandria database"}, "ground_state": {"method": "r²SCAN", "program": "dft", "energy_above_hull_meV_per_atom": 18, "magnetic_order": "antiferromagnetic"}, "notes_on_the_results": {"notes": ["The plasma frequency is 3.96 eV in the ab plane and 0.91 along c, with a root mean square of 3.27. On their own k-mesh, these sums have 0.47 states per eV and atom at the Fermi level.", "The resistivity times λ is 13.2 × 10⁻¹⁶ Ω m² in the ab plane and 159 along c, with a harmonic mean of 19.1."]}, "run_times": {"this_property": ["r²SCAN single point with band energies, 8 runs (20 atoms, 324 k-points, spin-polarised): from 42 s (bands at 120 k-points) to 2.0 min (bands at 320 k-points) on 16 vCPUs (AMD EPYC), summing to 12 min.", "BoltzTraP2, band interpolation and Boltzmann transport, 4 runs (20 atoms): from 5 s (36 bands, 45 irreducible k-points) to 9 s (36 bands, 544 irreducible k-points) on 4 vCPUs (Intel Xeon), summing to 28 s.", "Together these used 3.2 vCPU-hours."]}}